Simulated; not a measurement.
{"formula": "Li4GeS4", "space_group": "Pnma", "property": "an insulator's band gap by Slater's half-occupation idea, a semilocal stand-in for GW", "method": {"name": "the DFT-1/2 method, starting from the crystal as relaxed in r²SCAN", "program": "VASP 6.6.1; Quantum ESPRESSO 7.5 for the free atoms' tabulated potentials", "run_in": "PBEsol-1/2", "in_general": "Ferreira, Marques and Teles's method (2008) adds to PBEsol the change in an atom's potential on losing half an electron, cut off to give the widest gap. It is self-consistent, without spin–orbit coupling. Against Tran and Blaha's measured gaps (2017), ours average 0.3 eV too wide for 32 semiconductors (at worst 1.0), and too narrow for five wide-gap oxides (0.5), seven wide-gap halides (1.0), and copper(I) oxide and halides (0.9). Quantum ESPRESSO's atomic code gives that change in the potential, and VASP the levels. Our own scripts trim the change, add it to the PAW data, choose the shells and radii, and find the band edges.", "caveats": ["Its base functional and its rule for d shells were kept here partly because the alternatives overshot measured gaps further, and this crystal may have been among those compared."]}, "values": {"band_gap_in_PBEsol-1/2_in_eV": 3.55, "excess_of_the_least_direct_gap_over_the_band_gap_in_PBEsol-1/2_in_eV": 0.03}, "structure": {"cell": {"a": 14.056, "b": 7.744, "c": 6.172}, "sites": [["Li", "4a", 0, 0, 0], ["Li", "4c", 0.0874, 0.25, 0.3724], ["Li", "8d", 0.1778, 0.5012, 0.8135], ["Ge", "4c", 0.4112, 0.25, 0.851], ["S", "4c", 0.0621, 0.25, 0.7684], ["S", "4c", 0.414, 0.25, 0.2091], ["S", "8d", 0.1563, 0.5141, 0.2186]], "relaxed_in": "r²SCAN", "starting_structure": "a measured one from the Crystallography Open Database"}, "notes_on_the_results": {"notes": ["Band gap in PBEsol-1/2, by VASP, on the structure that r²SCAN gave: 3.55 eV, indirect, from Γ to a point near k = (0, 0, 0.33). The least direct gap is 3.58 eV, at a point near k = (0, 0, 0.36). Here k is in the reciprocal axes of the conventional cell.", "In plain PBEsol, the valence top's projection on the atoms' orbitals is 96% S p. Half an electron was taken from S 3p.", "The radius was scanned on a coarser k-mesh, where plain PBEsol gives a gap of 2.49 eV. With S 3p's potential cut off at 1.57, 1.83 and 2.14 Å, the gap is 3.42, 3.55 and 3.39 eV, so 1.82 Å was taken, at the peak of a curve through those.", "With the correction, the projection is 98% S p at the valence top, and 43% Ge s and 40% S p at the conduction bottom.", "Band gap in r²SCAN itself, by our DFT code in the ground state: 2.97 eV, indirect, from Γ to a point near k = (0, 0, 0.33)."]}, "run_times": {"this_calculation": ["VASP, PBEsol-1/2 ground state and band-edge search, with the coarser runs that choose the correction (36 atoms, 18 k-points): 15 min on 16 vCPUs (Intel Xeon)."]}}